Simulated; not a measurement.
{"molecule": "Ge(NH2)4", "what": "The cross section and rate for the ionisation of tetraaminogermane by electrons, with its polarisability, in the gas", "formula": "H8GeN4", "ligands": {"NH2": "amido"}, "about": "Each species is calculated as one molecule in vacuum, in its lowest form found. Molecules are chosen to fill series, and some have never been made.", "series": ["The ions of M(NH2)4, in the gas", "The ions of Ge(NH2)3X, in the gas", "The ions of GeX4, in the gas", "The ions of GeH₄₋ₙ(NH2)ₙ, in the gas", "The ions of GeMe₄₋ₙ(NH2)ₙ, in the gas", "The ions of GeF₄₋ₙ(NH2)ₙ, in the gas", "The ions of GeCl₄₋ₙ(NH2)ₙ, in the gas", "The ions of Ge(NH2)ₙ, in the gas"], "method": {"structure": "The lowest form found of the neutral, a singlet, from starts that the learned potential OrbMol-v2 proposed. It was relaxed in ωB97X-D3(BJ), in PySCF.", "cross_section": "The binary-encounter-Bethe (BEB) model of Kim and Rudd (Phys. Rev. A 50, 3954), a formula with no fitted constant, on the binding and kinetic energies of Hartree–Fock orbitals from PySCF 2.15.1. Those are in def2-TZVP. The level with the largest share (99%) of the orbital that ωB97X-D3(BJ)'s ion lacks is moved to ωB97M-V's vertical ionisation energy, as is any that lies above that, and the others keep Hartree–Fock's energies, which are often too deep. The rates depend strongly on those levels, so they're rougher than the peak. It's the total over all the ions that a collision gives, but leaves out excitation followed by autoionisation. Orbitals of like energies are listed together. Atoms beyond Ne have that basis uncontracted, and SBKJC core potentials, after Huo and Kim (Chem. Phys. Lett. 319, 576). Ionisation from those cores is left out.", "on_G₀W₀'s_levels": "The same sum, on ωB97X-D3(BJ)'s orbitals in that basis, with their binding energies from PySCF's G₀W₀ (density-fitted, by analytic continuation), and with no level moved. Each estimates a band of the photoelectron spectrum, without spin–orbit coupling, though beyond about 20 eV a real band often breaks up into satellites. Levels that DFT puts deeper than 40 eV only keep DFT's energies, and are marked so. A level's make-up is Löwdin's, in the free atoms' orbitals.", "dipole_and_polarisability": "ωB97M-V without its VV10 term, in PySCF, with all electrons in x2c-TZVPPall and diffuse functions. The polarisability is the electronic part alone, from the dipole in small static fields."}, "checks_against_measurements": ["On 13 measured peak cross sections of main-group molecules (etchants, CO2 and halides of Si, Ga, Ge and Sn), BEB on Hartree–Fock's levels is off by a mean of 1.54 Å² (20.6%), and it misses the limits that were set beforehand (20% in values, 50% in their differences, and 85% of those with the right sign). Its mean signed error is -9.8%, and its largest is 3.71 Å². Its differences between related molecules are 38% off, and 10 of the 11 that are clearly not zero have the right sign. On those 13, BEB on G₀W₀'s levels is off by 22.7%, and misses the limits too. On 7 more (alcohols, oxides of nitrogen and C2H2), which are too few to judge, the two are off by 12.5% and 20.6%, or 16.1% and 19.5% with a rough value for SiMe4.", "The rates, and the cross sections away from the peak, aren't checked.", "On 240 measured photoelectron bands up to 20 eV, of 50 small closed-shell molecules with no metal (matched in order), G₀W₀ is off by a mean of 0.24 eV (1.6%) and at most 1.0 eV, which passes the limit of 3% that was set beforehand. On 58 measured first bands of closed shells, many with heavy atoms, G₀W₀ is off by a mean of 0.15 eV (1.3%) and at most 0.5 eV, which passes the limit of 3% that was set beforehand. Radicals' aren't checked.", "On 16 measured polarisabilities (of hydrides, halides, three metallocenes and OsO4), ωB97M-V is off by a mean of 0.31 Å³ (3.6%), which passes the limit of 6% that was set beforehand, as do its trends. It had no case like this one, so this counts as unchecked."], "vertical_ionisation_energy_eV": {"ωB97M-V": 9.28, "PBE0-D3(BJ)": 8.78, "r²SCAN-D4": 8.42, "B2GP-PLYP-D3(BJ)": 9.07, "CCSD(T)": 9.33}, "Hartree–Fock_orbitals_[binding_eV,kinetic_eV,electrons]": [[10.4, 42.6, 4, "moved to the ionisation energy"], [11.4, 40.0, 2], [12.2, 39.1, 2], [13.5, 38.0, 2], [14.7, 38.3, 4], [16.8, 36.7, 2], [17.6, 33.7, 6], [19.3, 27.8, 2], [30.0, 49.4, 6], [31.2, 43.3, 2], [422.5, 601.9, 8]], "BEB_cross_section_Å²": {"10 eV": 0.186, "12 eV": 0.776, "15 eV": 2.07, "20 eV": 4.74, "30 eV": 8.88, "50 eV": 12.5, "70 eV": 13.4, "100 eV": 13.1, "200 eV": 10.5, "500 eV": 6.22, "1000 eV": 3.78}, "its_peak": {"eV": 77, "Å²": 13.4}, "BEB_rate_coefficient_for_Maxwellian_electrons_m³_per_s": {"kT = 2 eV": {"value": 4e-16, "with_the_methods'_highest_and_lowest_ionisation_energies": [3.9e-16, 6.4e-16]}, "kT = 3 eV": {"value": 2.9e-15, "with_the_methods'_highest_and_lowest_ionisation_energies": [2.9e-15, 4e-15]}, "kT = 5 eV": {"value": 1.8e-14, "with_the_methods'_highest_and_lowest_ionisation_energies": [1.8e-14, 2.2e-14]}, "kT = 10 eV": {"value": 9.1e-14, "with_the_methods'_highest_and_lowest_ionisation_energies": [9.1e-14, 1e-13]}}, "on_G₀W₀'s_levels": {"G₀W₀_levels_[binding_eV,kinetic_eV,electrons,make-up]": [[9.4, 43.8, 4, "98% N 2p"], [10.3, 40.7, 2, "94% N 2p"], [11.1, 40.3, 2, "81% N 2p"], [12.6, 38.5, 2, "74% N 2p"], [13.7, 39.4, 4, "71% N 2p"], [15.9, 37.6, 2, "65% N 2p, 34% H 1s"], [16.6, 34.2, 6, "65% N 2p, 29% H 1s"], [17.9, 28.1, 2, "61% N 2p, 25% Ge 4s"], [26.1, 50.3, 6, "62% N 2s, 27% H 1s"], [27.1, 42.9, 2, "57% N 2s, 25% H 1s"], [391.3, 601.4, 8, "100% N 1s", "DFT's"]], "BEB_cross_section_Å²": {"10 eV": 0.133, "12 eV": 0.903, "15 eV": 2.48, "20 eV": 5.56, "30 eV": 10.1, "50 eV": 13.9, "70 eV": 14.7, "100 eV": 14.3, "200 eV": 11.4, "500 eV": 6.71, "1000 eV": 4.06}, "its_peak": {"eV": 74, "Å²": 14.7}, "BEB_rate_coefficient_for_Maxwellian_electrons_m³_per_s": {"kT = 2 eV": 4.5e-16, "kT = 3 eV": 3.4e-15, "kT = 5 eV": 2.1e-14, "kT = 10 eV": 1e-13}, "agreement": "Its first level, at 9.45 eV, is 2% above ωB97M-V's vertical ionisation energy. Its peak is 10% above that on Hartree–Fock's levels, and its rate at kT = 3 eV is 15% above theirs."}, "in_ωB97M-V": {"dipole_moment_D": 0.0, "mean_polarisability_Å³": 9.91}, "atoms_in_ωB97X-D3(BJ)_Å": "Ge 0.000 0.000 0.000; N 0.398 0.856 1.567; H -0.319 0.814 2.278; H 1.296 0.625 1.971; N 1.486 0.301 -1.025; H 1.786 1.265 -1.081; H 1.463 -0.106 -1.950; N -1.657 0.656 -0.415; H -1.743 1.662 -0.394; H -2.065 0.294 -1.267; N -0.229 -1.811 -0.125; H -1.021 -2.184 0.380; H 0.594 -2.366 0.068", "run_times": ["ωB97X-D3(BJ) relaxations of a neutral species, with its vibrations, and its single points in four functionals and with spin–orbit coupling, and its ions at that structure, its Hartree–Fock orbitals and its dipole in small fields, in PySCF (13 atoms): 658 s on 4 vCPUs (AMD EPYC).", "ωB97X-D3(BJ) single points of a neutral and its cation, with the neutral's Hartree–Fock orbitals and G0W0 levels, in PySCF (13 atoms): 74 s on 4 vCPUs (Intel Xeon)."]}